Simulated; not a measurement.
{"formula": "InAlN2", "space_group": "Pmc2_1", "property": "surface energy and band edges", "of": {"face": "(1 1 0)", "termination": "InAlN2, with InAlN2 at 0.94 Å beneath it as cut"}, "method": {"name": "r²SCAN on a slab, with HSE06 for the band edges that are marked so", "program": "dft", "known_error": "In our tests on ten faces, ionisation energies were on average 0.4 eV off in HSE06 and 0.8 in r²SCAN, and up to 1.1 and 1.7 too low (MgO), and seven faces' affinities 0.3 and 0.4 eV off on average, and up to 0.9 and 1.2; the surface energy is untested."}, "notes": ["The band edges are the crystal's own, and leave out the face's states in the gap.", "The cut breaks 5.6 Al–N (1.93 Å) and 5.6 In–N (2.13 Å) bonds per nm², for the two new faces together.", "The slab is bare and stoichiometric. A learned potential (PET-OMat) chose its cut and starting positions, from which r²SCAN relaxed it, with its middle held. A reconstruction may have been missed.", "The remaining notes are on the crystal's structure and ground state.", "The gap in r²SCAN is typically 20 to 30% too narrow, by our tests."], "values": {"surface_energy_J_per_m2": 1.73, "ionisation_energy_eV": 5.49, "electron_affinity_eV": 3.71, "ionisation_energy_hse06_eV": 5.88, "electron_affinity_hse06_eV": 3.38, "gap_at_face_eV": 1.34, "filled_surface_states_above_valence_top_eV": 0.2, "empty_surface_states_below_conduction_bottom_eV": 0.24, "tensile_surface_stress_averaged_over_directions_N_per_m": -1.2, "outer_atoms_move_out_from_slab_middle_A": {"N": {"least": -0.16, "greatest": 0.04}, "Al": -0.37, "In": -0.12}}, "structure": {"cell": {"a": 3.294, "b": 5.771, "c": 5.372}, "sites": [["In", "2a", 0, 0.176, 0], ["Al", "2b", 0.5, 0.3394, 0.4984], ["N", "2a", 0, 0.1893, 0.5937], ["N", "2b", 0.5, 0.3659, 0.1484]], "relaxed_in": "r²SCAN", "starting_structure": "an ordered model of a disordered alloy, made by putting other elements into a structure from the Materials Project or the Crystallography Open Database and relaxing it with the learned potential PET-OMat", "slab": {"atoms": 48, "thickness_A": 17.2, "surface_cell": {"a": 5.37, "b": 6.64, "gamma": 90.0}}}, "ground_state": {"method": "r²SCAN", "program": "dft", "energy_above_hull_meV_per_atom": 39, "magnetic_order": "none"}, "notes_on_the_results": {"notes": ["The remaining notes are on the crystal's structure and ground state.", "Another structure of this formula, one from the Materials Project in space group Pna2_1, lies 26 meV per atom below the crystal."]}, "run_times": {"this_property": ["The learned potential PET-OMat, first guess at the structure, which DFT may not use (8 atoms): 14 s on 4 vCPUs (AMD EPYC).", "The learned potential PET-OMat, screening and relaxations of candidate slabs, 3 runs (at most 128 atoms): from 30 s (1 face) to 4.2 min (13 faces) on 16 vCPUs, summing to 5.3 min.", "r²SCAN relaxation in a fixed cell, 6 runs (cell with vacuum): from 8 s (24 atoms, 15 k-points, 5 steps) to 15 s (48 atoms, 9 k-points, 4 steps) on 16 vCPUs (AMD EPYC), summing to 76 s.", "r²SCAN single point, 10 runs: from 7 s (8 atoms, 140 k-points) to 39 s (32 atoms, 28 k-points, cell with vacuum) on 4 vCPUs (AMD EPYC), summing to 3.4 min.", "r²SCAN single point, 3 runs (48 atoms, 16 k-points, cell with vacuum): 16 to 20 s each on 16 vCPUs (AMD EPYC), summing to 53 s.", "r²SCAN single point with band energies, 3 runs (cell with vacuum): from 28 s (48 atoms, 16 k-points, bands at 28 k-points) to 30 s (48 atoms, 16 k-points, bands at 22 k-points) on 16 vCPUs (AMD EPYC), summing to 88 s.", "r²SCAN single point with band energies, 2 runs (8 atoms, bands at 1 k-point): 6 s (72 k-points) and 7 s (108 k-points) on 4 vCPUs (AMD EPYC).", "HSE06 single point with band energies (8 atoms, 108 k-points, bands at 2 k-points): 16 s on 16 vCPUs (AMD EPYC).", "HSE06 single point, 3 runs (cell with vacuum): from 59 s (24 atoms, 12 k-points) to 2.5 min (32 atoms, 6 k-points) on 16 vCPUs (AMD EPYC), summing to 5.8 min.", "Together these used 4.3 vCPU-hours.", "These runs were for 3 cuts of its faces together."]}}